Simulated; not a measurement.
{"formula": "Fe3O2(BO3)", "space_group": "Pbam", "property": "altermagnetism and spin splitting", "method": {"name": "r²SCAN+U (U = 2.5 eV on Fe)", "program": "dft", "known_error": "Its classing of a given order agreed with a second analysis for all 137 antiferromagnets in our tests, so it is as sure as the calculated order and structure."}, "notes": ["These values belong to the calculated collinear order, which may well not be the real one, and another order would have others.", "The remaining notes are on the crystal's structure and ground state.", "In our tests on oxides, the gap in r²SCAN with a U missed measured ones by 0.5 eV on average, and was about as often too wide as too narrow.", "r²SCAN+U can choose the wrong magnetic order, or give one to a crystal that really has none."], "caution": "The crystal's structure or ground state is in some doubt; see the notes after the results.", "values": {"is_altermagnet": false, "largest_spin_moment_within_a_sphere_μB": 3.97, "best_other_order_less_best_altermagnet_meV_per_magnetic_atom": -12}, "measured": ["Measured on Fe3BO5 (low-temperature charge-ordered ludwigite, doubled c, Pnma): ordered moment 4 μB (for Fe, 10 K, neutron powder diffraction).", "Measured on Fe3BO5 (low-temperature charge-ordered ludwigite, doubled c, Pnma): ordered moment 2.74 μB (for Fe, 10 K, neutron powder diffraction).", "Measured on Fe3BO5 (low-temperature charge-ordered ludwigite, doubled c, Pnma): ordered moment 3.3 μB (for Fe, 10 K, neutron powder diffraction)."], "structure": {"cell": {"a": 9.513, "b": 12.316, "c": 3.08}, "sites": [["Fe", "2a", 0, 0, 0], ["Fe", "2d", 0, 0.5, 0.5], ["Fe", "4g", 0.2444, 0.387, 0], ["Fe", "4h", -0.0018, 0.2261, 0.5], ["B", "4g", 0.2349, 0.638, 0], ["O", "4g", 0.1209, 0.1383, 0], ["O", "4g", 0.1598, 0.542, 0], ["O", "4g", 0.1628, 0.7352, 0], ["O", "4h", 0.1174, 0.918, 0.5], ["O", "4h", 0.1105, 0.3595, 0.5]], "relaxed_in": "r²SCAN+U (U = 2.5 eV on Fe)", "starting_structure": "a measured one from the Crystallography Open Database"}, "ground_state": {"method": "r²SCAN+U", "program": "dft", "energy_above_hull_meV_per_atom": 0, "magnetic_order": "antiferromagnetic"}, "notes_on_the_results": {"notes": ["In the calculated order, spins are parallel out to 2.80 Å, and opposed in all of the Fe1–Fe1 pairs at 3.08 Å and in all of the Fe2–Fe2 pairs at 3.08 Å. An element's sites are numbered as they come in the structure. The real crystal's pattern can be another.", "It isn't an altermagnet, since a translation takes one spin's atoms to the other's, which makes the two spins' bands the same at every k-point. Of the orders that were searched, the best altermagnet lies 12 meV per Fe higher. That compares the best order of each sort on the structure and k-points of the search's rougher runs, and so leaves out what each gains by relaxing.", "The remaining notes are on the crystal's structure and ground state.", "The lowest calculated mixture of competing phases rests on the fitted energy of Fe, with which that metal's compounds are usually off by 0.1 eV for each of its atoms, and seldom by over 0.3. Alloys and other metal-rich compounds of Fe are left out in r²SCAN+U, and one of them might lower the mixture.", "In its magnetic order, a distortion shifts atoms by up to 0.03 Å, which is averaged out in the structure that is given."]}}